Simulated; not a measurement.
{"series": "C54 TiSi2(001) | 4 atomic planes of Ta(110) | another conductor", "what_changes": "that conductor, and with it the match of the lattices", "about": "These values are gathered from the members' own records, and the series may have further members that aren't given here. A pair of members is compared in the methods that have both. The methods disagree on it if two put it in opposite orders, each by more than any stated margin, and it's otherwise too close to tell if one is within that margin. Signs are counted likewise. A percentage is null where the mean size is within the margin. Agreement between methods doesn't show that they're right.", "quantities": [{"quantity": "the specific resistance at 300 K, in fΩ m²", "methods_and_checks": ["Landauer transmission at zero bias between perfect leads, by plane-wave DFT, with every method on one structure. The value is 1/G − (1/G₁ + 1/G₂)/2, where G₁ and G₂ are the ballistic conductances of the two leads alone. This method missed its lab check. On sharp joins of 27 pairs of elemental metals, the main method differed from the resistances measured in cold, mostly sputtered multilayers by a factor of 1.8 on average, with 16 too high, and several off by over threefold. A magnet counted by a quarter of the sum of its two spins' resistances. Without the 4 pairs that mix most in those samples the mean factor was 1.6. Where two pairs' measurements differ by over 75%, it ordered them rightly 83% of the time. Through a layer of h-BN it was many orders of magnitude under the one measurement, whose transferred sheet may not have been in clean contact. We found no usable measurement for a conducting liner, a residue or a compound's join."], "members": [{"member": "C54 TiSi2(001)", "note": "4:10:4 cells of TiSi2:Ta:TiSi2, with their closest rows 4° apart and strains of up to 1.2%.", "r²SCAN": 2.82, "PBEsol": 2.72, "LAK": 2.75}, {"member": "Mo(110)", "note": "6:15:16 cells of TiSi2:Ta:Mo, with their closest rows 1° and 0° apart and strains of up to 4.0%. In LAK: a crystal's potential in the slab strays from its bulk's by over 0.15 eV somewhere, so the slab may be too short.", "r²SCAN": 2.73, "PBEsol": 2.63, "LAK": 2.88}], "agreement": {"margin": 0.02, "all methods": {"on_each_member's_sign": {"agree": 2, "disagree": 0}, "on_each_pair's_order": {"agree": 0, "disagree": 1}}, "PBEsol against r²SCAN": {"on_each_member's_sign": {"agree": 2, "disagree": 0}, "on_each_pair's_order": {"agree": 1, "disagree": 0}, "mean_difference": -0.1, "mean_absolute_difference_as_percent_of_the_mean_size": 3.6, "mean_absolute_difference_in_changes_between_members_as_percent_of_their_mean_size": 0.0}, "LAK against r²SCAN": {"on_each_member's_sign": {"agree": 2, "disagree": 0}, "on_each_pair's_order": {"agree": 0, "disagree": 1}, "mean_difference": 0.04, "mean_absolute_difference_as_percent_of_the_mean_size": 4.0, "mean_absolute_difference_in_changes_between_members_as_percent_of_their_mean_size": 244.4}}}, {"quantity": "the work of adhesion (the least, where several interfaces were parted), in J/m²", "methods_and_checks": ["Plane-wave DFT, at 0 K, with the other methods as single points. Works of adhesion missed our lab check, on 12 similar pairs, nearly all with Cu. Clean cells at 0 K differed from the measurements, most of which were made hot, by 99% of their size on average (10 too high)."], "members": [{"member": "C54 TiSi2(001)", "note": "4:10:4 cells of TiSi2:Ta:TiSi2, with their closest rows 4° apart and strains of up to 1.2%.", "r²SCAN": 4.27, "PBEsol": 4.37, "RPBE": 3.67}, {"member": "Mo(110)", "note": "6:15:16 cells of TiSi2:Ta:Mo, with their closest rows 1° and 0° apart and strains of up to 4.0%.", "r²SCAN": 4.17, "PBEsol": 4.28, "RPBE": 3.58}], "agreement": {"margin": 0.05, "all methods": {"on_each_member's_sign": {"agree": 2, "disagree": 0}, "on_each_pair's_order": {"agree": 1, "disagree": 0}}, "PBEsol against r²SCAN": {"on_each_member's_sign": {"agree": 2, "disagree": 0}, "on_each_pair's_order": {"agree": 1, "disagree": 0}, "mean_difference": 0.105, "mean_absolute_difference_as_percent_of_the_mean_size": 2.5, "mean_absolute_difference_in_changes_between_members_as_percent_of_their_mean_size": 10.0}, "RPBE against r²SCAN": {"on_each_member's_sign": {"agree": 2, "disagree": 0}, "on_each_pair's_order": {"agree": 1, "disagree": 0}, "mean_difference": -0.595, "mean_absolute_difference_as_percent_of_the_mean_size": 14.1, "mean_absolute_difference_in_changes_between_members_as_percent_of_their_mean_size": 10.0}}}]}